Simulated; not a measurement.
{"formula": "KAgF4", "space_group": "I4/mcm", "property": "lattice thermal conductivity", "of": {"temperature_K": 600}, "method": {"name": "the phonons' Boltzmann equation with three-phonon, four-phonon and isotope scattering, and wave-like tunnelling between branches, on forces from r²SCAN", "program": "The DFT code, phono3py 4.13 and FourPhonon 1.3, with our own scripts for the force constants", "known_error": "In our tests near 300 K, some in PBEsol, crystals that were too anharmonic for this method or had imaginary modes came out at 0.3 to 4 times the measured value."}, "notes": ["Wavevectors q are in the reciprocal axes of the conventional cell.", "The remaining notes are on the crystal's structure and ground state.", "In our tests on oxides and fluorides of Cu or Ag that is beyond divalent, the gap in r²SCAN was typically 45 to 65% narrower than HSE06's, which may itself be too wide."], "caution": "Some of these results are doubtful; see the notes after them.", "values": {"conductivity_W_per_m_K": null}, "structure": {"cell": {"a": 5.821, "c": 11.643}, "sites": [["K", "4a", 0, 0, 0.25], ["Ag", "4d", 0, 0.5, 0], ["F", "16l", 0.1679, 0.6679, 0.1146]], "relaxed_in": "r²SCAN", "starting_structure": "a measured one from the Crystallography Open Database"}, "ground_state": {"method": "r²SCAN", "program": "dft", "energy_above_hull_meV_per_atom": 0, "magnetic_order": "none"}, "notes_on_the_results": {"notes": ["The conductivity isn't settled, since at 600 K the calculated widths of its phonons are on average 53.1% of their frequencies, counting none as over 100%, and we trust this perturbation theory only up to 8%. Without four-phonon scattering, whose calculated rates are unsure once they are so high, the mean width would be 17.8%. The fitted force constants give no imaginary phonon.", "The solution itself came to 0.72 W/(m K), as a mean over directions. That and the figures below may be far off, and count as no values. In our tests, crystals that were too anharmonic mostly came out at 0.4 to 0.9 times their measured conductivities, but CuI at 4 times. The force constants were fitted to the forces in 76 randomly displaced supercells, with Born charges found by perturbation theory with r²SCAN.", "By direction, the solution came to 0.59 W/(m K) in the plane of a and b, and 0.99 along c.", "The heat capacity is 2.42 MJ/(m³ K). In displacements as large as classical thermal motion's, the cubic forces are 29% of the harmonic ones. The strongest bonds set that figure, which says little of a loosely held atom. Over all the modes, most of which carry little heat, the phonons' widths are on average 53.1% of their frequencies, and would be 17.8% without four-phonon scattering. Four-phonon collisions make 51% of the scattering of those that carry the heat.", "Half of the heat is carried by phonons below 96 cm⁻¹, and nine tenths below 214, in a spectrum that reaches 628 and whose widest gap runs from 275 to 480. Half is carried by free paths of over 0.21 nm, in modes that hold 5.8% of the heat capacity. Half is carried by phonons that are faster than 1.5 km/s, and half by those that live longer than 0.14 ps. These medians follow whichever modes still carry the heat, so more scattering can raise them.", "By frequency, in steps of 50 cm⁻¹ from zero, the shares of the heat are 26, 27, 27, 9, 6 and 2%, with 3% above 300. By branch, counted from the lowest at each wavevector, the first 6 carry 8, 4, 7, 9, 11 and 3%, and the other 30 together 57%.", "These are the 8 modes with the largest shares of the heat on this mesh of 810 wavevectors, each with its number of equivalent wavevectors, its frequency, speed and lifetime, and their joint share: branch 1 at q = (1/9, 1/9, 0), ×4, 15 cm⁻¹, 1.7 km/s, 4.4 ps, 3.2%; branch 1 at q = (1/9, 0, 0), ×4, 9 cm⁻¹, 1.6 km/s, 3.2 ps, 2.5%; branch 2 at q = (2/9, 1/9, 0), ×8, 25 cm⁻¹, 1.9 km/s, 1.2 ps, 1.7%; branch 2 at q = (2/9, 1/9, 1/5), ×16, 26 cm⁻¹, 1.8 km/s, 0.46 ps, 1.2%; branch 5 at q = (2/9, 1/9, 1/5), ×16, 50 cm⁻¹, 2.5 km/s, 0.22 ps, 1.1%; branch 3 at q = (2/9, 1/9, 4/5), ×16, 50 cm⁻¹, 1.8 km/s, 0.47 ps, 1.1%; branch 4 at q = (1/3, 1/9, 2/5), ×16, 45 cm⁻¹, 1.8 km/s, 0.37 ps, 0.9%; branch 5 at q = (0, 0, 2/5), ×2, 43 cm⁻¹, 3.5 km/s, 0.59 ps, 0.8%. The modes nearest Γ also stand for the longer waves that the mesh misses, so their shares, and those of the lowest frequencies, depend on the mesh. The four-phonon rates are sampled at random, so the lifetime and share of a mode that is scattered mostly that way can be far off.", "It would be 35% higher without four-phonon scattering, the same with one isotope of each element, and the same by relaxation times, which treat every collision as resisting the flow. Tunnelling between modes gives 91% of it, or 0.66 W/(m K), which is left out of the shares of the heat above. In grains of 100 nm, whose walls scatter every phonon, it is 0.72 W/(m K), or 100% as much. That includes 0.66 W/(m K) of tunnelling, which was calculated again with the walls' scattering added to the modes' widths. Of the heat in those grains, tunnelling aside, half is carried below 97 cm⁻¹ and nine tenths below 214, and the lowest three branches carry 19%. With tunnelling, the conductivity within such a grain is 0.59 W/(m K) along a, 0.59 along b and 0.99 along c. Tunnelling isn't calculated again for the mean values without four-phonon scattering and with one isotope of each element, but is held at 0.66 W/(m K).", "By the fitted force constants, the lowest optical mode at Γ is 21 cm⁻¹, with 96% of its kinetic energy on F; and the lowest mode of the waves that double the cell, at q = (1/2, 1/2, 0), is 16 cm⁻¹, with 93% of its kinetic energy on F. Under 40 cm⁻¹ the fit can be off by tens of cm⁻¹, and can hide a weak instability. A mode can be low because its atoms are heavy, so these shares needn't show which atom is held most loosely.", "At 600 K its phonons are strongly damped. Heat then also shifts their frequencies, which is left out, and can change the value by a third or more.", "In its harmonic spectrum, by frozen waves, a mode at Γ or on the zone's boundary is too soft, beside the calculation's noise, to be sure of its frequency or that it's real."]}, "run_times": {"this_property": ["Drawing of randomly displaced supercells: 1 s on 4 vCPUs (AMD EPYC).", "r²SCAN single point, 36 runs: from 9 s (48 atoms, 2×2×2 k-mesh) to 16 s (60 atoms, 6 k-points) on 16 vCPUs (AMD EPYC), summing to 7.5 min.", "r²SCAN single point, 44 runs: from 7 s (36 atoms, 4 k-points) to 17 s (48 atoms, 6 k-points) on 4 vCPUs (AMD EPYC), summing to 10 min.", "r²SCAN DFPT permittivity and Born charges with their ground state (12 atoms, 75 k-points, further k-points of its own for the field's response): 9 s on 16 vCPUs (AMD EPYC).", "phono3py and FourPhonon, phonon Boltzmann transport with three-phonon scattering and randomly sampled four-phonon processes, after a fit of force constants to given forces (12 atoms, 810 three-phonon q-points): 3.1 min on 16 vCPUs (Intel Xeon).", "Together these used 3.6 vCPU-hours."]}}